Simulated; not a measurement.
{"material": "Si₀.₇₈₁₂₅Ge₀.₂₁₈₇₅/Ge on Si₀.₇₅Ge₀.₂₅(001)", "family": "junctions of silicon, germanium and tin", "design": {"substrate": "Si0.75Ge0.25", "face": "001", "first": "Si0.78125Ge0.21875", "second": "Ge"}, "junction": "Si₀.₇₈₁₂₅Ge₀.₂₁₈₇₅/Ge on Si₀.₇₅Ge₀.₂₅(001)", "substrate": "Si0.75Ge0.25", "face": "001", "method": "VASP. Each layer is strained to the substrate's lattice and relaxed in r²SCAN+rVV10. Its band edges are HSE06's, plus the shift that spin–orbit coupling gives the valence edge in r²SCAN. A superlattice of the two, relaxed in r²SCAN, lines them up. An alloy's conduction edge is the centre of its lowest unfolded valley. Its valence edge comes from the centre of its cell's three top levels, split again by the standard three-band formula, with its parents' calculated splitting under this strain and the cell's own strength of spin–orbit coupling.", "check_against_measurements": {"summary": "Against 19 measured junctions on (001), the barrier for holes missed by 0.10 eV on average, which passed narrowly. Most were measured by only one laboratory each, 17 have pure silicon as one side, and only three differ in tin, by up to 10%. The four barriers for electrons all join silicon to alloys with at most 35% germanium, so those in germanium-rich or tin alloys are unchecked, as are junctions of germanium with its tin alloys, the (110) face and the gaps.", "properties": {"barrier for holes": {"bar": "met", "least_change_taken_as_resolved": "0.2 eV"}, "barrier for electrons": {"bar": "missed, with only four measured junctions against the six needed, though those were 0.05 eV off on average", "least_change_taken_as_resolved": "0.2 eV"}}}, "limits": "The atoms are at rest and the interfaces abrupt. Each layer is taken as coherent and uniform, whether or not it could be grown so. This method's gaps are mostly too small, by up to about 0.3 eV in cubic III–V compounds, 0.5 in cubic II–VI ones and 0.9 in ZnO, so it can close a narrow gap that is really open. Against the centre of the top levels in cells of 256 atoms, in r²SCAN without spin–orbit coupling, an alloy's valence edge was mostly within 0.04 eV, but up to 0.12 too low in alloys of very unlike anions, whose highest, partly localised level lay up to 0.18 above it. The small cell also mixes the valleys, so the conduction edge can lie 0.3 eV above the cell's lowest level, and is then uncertain by about 0.1.", "definition": "A barrier is the step in energy that a carrier meets in passing from the first layer into the second, as the mean of the superlattice's two interfaces. For electrons it is the second layer's conduction edge less the first's, and for holes the first layer's valence edge less the second's.", "barriers_eV": {"HSE06": {"electrons": 0.37, "holes": -0.743}, "HSE06 with spin–orbit coupling": {"electrons": 0.37, "holes": -0.81}}, "alignment_as_calculated": "of type II, with electrons in the first layer and holes in the second, whose edges lie 0.21 eV apart", "first_layer": {"material": "Si0.78125Ge0.21875", "cell": "one special quasirandom structure of 32 atoms", "unstrained_a_by_Vegards_law_A": 5.48, "mean_strain_in_plane_percent": 0.11, "strain_along_growth_axis_percent": -0.28, "mean_tensile_stress_in_plane_GPa": 0.4, "mean_bond_lengths_A": {"Ge–Ge": 2.433, "Si–Ge": 2.391, "Si–Si": 2.358}, "band_gap_eV": {"HSE06": 1.054, "HSE06 with spin–orbit coupling": 1.023}, "HSE06_valleys_above_conduction_edge_eV": {"Δ": [0.04, 0.05, 0.0], "X": [0.14, 0.15, 0.09], "L": [0.82, 0.82, 0.82, 0.83], "Γ": [2.09]}, "splitting_of_top_two_valence_bands_from_its_parents_under_this_strain_eV": 0.01, "small_cells_own_highest_level_above_the_valence_edge_eV": 0.001, "structure_before_relaxing": {"cell_A": [[7.758, 0.0, 0.0], [0.0, 7.758, 0.0], [0.0, 0.0, 10.949]], "symbols": ["Si", "Si", "Si", "Si", "Si", "Si", "Si", "Si", "Si", "Si", "Ge", "Si", "Si", "Si", "Ge", "Si", "Si", "Si", "Si", "Si", "Si", "Si", "Si", "Ge", "Ge", "Si", "Si", "Si", "Ge", "Ge", "Ge", "Si"], "positions_A": [[0.0, 0.0, 0.684], [1.94, 0.0, 2.053], [1.94, 1.94, 3.421], [0.0, 1.94, 4.79], [0.0, 0.0, 6.159], [1.94, 0.0, 7.527], [1.94, 1.94, 8.896], [0.0, 1.94, 10.264], [0.0, 3.879, 0.684], [1.94, 3.879, 2.053], [1.94, 5.819, 3.421], [0.0, 5.819, 4.79], [0.0, 3.879, 6.159], [1.94, 3.879, 7.527], [1.94, 5.819, 8.896], [0.0, 5.819, 10.264], [3.879, 0.0, 0.684], [5.819, 0.0, 2.053], [5.819, 1.94, 3.421], [3.879, 1.94, 4.79], [3.879, 0.0, 6.159], [5.819, 0.0, 7.527], [5.819, 1.94, 8.896], [3.879, 1.94, 10.264], [3.879, 3.879, 0.684], [5.819, 3.879, 2.053], [5.819, 5.819, 3.421], [3.879, 5.819, 4.79], [3.879, 3.879, 6.159], [5.819, 3.879, 7.527], [5.819, 5.819, 8.896], [3.879, 5.819, 10.264]]}, "structure_after_relaxing": {"cell_A": [[7.758, 0.0, 0.0], [0.0, 7.758, 0.0], [0.0, 0.0, 10.929]], "symbols": ["Si", "Si", "Si", "Si", "Si", "Si", "Si", "Si", "Si", "Si", "Ge", "Si", "Si", "Si", "Ge", "Si", "Si", "Si", "Si", "Si", "Si", "Si", "Si", "Ge", "Ge", "Si", "Si", "Si", "Ge", "Ge", "Ge", "Si"], "positions_A": [[0.001, 0.009, 0.693], [1.932, 0.023, 2.035], [1.933, 1.929, 3.409], [0.003, 1.932, 4.771], [-0.003, 0.007, 6.137], [1.932, 0.02, 7.483], [1.907, 1.932, 8.857], [-0.0, 1.931, 10.25], [-0.004, 3.869, 0.689], [1.913, 3.855, 2.059], [1.93, 5.829, 3.416], [-0.02, 5.827, 4.801], [0.021, 3.874, 6.118], [1.912, 3.859, 7.508], [1.932, 5.826, 8.881], [0.004, 5.826, 10.297], [3.878, -0.013, 0.712], [5.826, -0.0, 2.055], [5.826, 1.932, 3.415], [3.877, 1.913, 4.746], [3.882, 0.012, 6.141], [5.827, 0.025, 7.489], [5.85, 1.909, 8.879], [3.878, 1.909, 10.222], [3.883, 3.892, 0.709], [5.846, 3.878, 2.08], [5.83, 5.825, 3.422], [3.9, 5.846, 4.777], [3.858, 3.87, 6.122], [5.848, 3.856, 7.516], [5.825, 5.854, 8.905], [3.874, 5.845, 10.273]]}}, "second_layer": {"material": "Ge", "cell": "four atoms", "unstrained_a_by_Vegards_law_A": 5.65, "mean_strain_in_plane_percent": -2.9, "strain_along_growth_axis_percent": 2.15, "mean_tensile_stress_in_plane_GPa": -4.7, "mean_bond_lengths_A": {"Ge–Ge": 2.417}, "band_gap_eV": {"HSE06": 0.681, "HSE06 with spin–orbit coupling": 0.583}, "HSE06_valleys_above_conduction_edge_eV": {"Δ": [-0.0, -0.0, 0.51], "L": [0.06, 0.06, 0.06, 0.06], "X": [0.22, 0.22, 0.67], "Γ": [0.43]}, "r2SCAN_splitting_of_top_two_valence_bands_eV": 0.148, "structure_before_relaxing": {"cell_A": [[3.879, 0.0, 0.0], [0.0, 3.879, 0.0], [0.0, 0.0, 5.809]], "symbols": ["Ge", "Ge", "Ge", "Ge"], "positions_A": [[0.0, 0.0, 0.726], [1.94, 0.0, 2.178], [1.94, 1.94, 3.63], [0.0, 1.94, 5.083]]}, "structure_after_relaxing": {"cell_A": [[3.879, 0.0, 0.0], [0.0, 3.879, 0.0], [0.0, 0.0, 5.771]], "symbols": ["Ge", "Ge", "Ge", "Ge"], "positions_A": [[-0.0, -0.0, 0.721], [1.94, 0.0, 2.164], [1.94, 1.94, 3.607], [0.0, 1.94, 5.05]]}}, "superlattice_before_relaxing": {"cell_A": [[7.758, 0.0, 0.0], [0.0, 7.758, 0.0], [0.0, 0.0, 33.708]], "symbols": ["Si", "Si", "Si", "Si", "Si", "Si", "Si", "Si", "Si", "Si", "Ge", "Si", "Si", "Si", "Ge", "Si", "Si", "Si", "Si", "Si", "Si", "Si", "Si", "Ge", "Ge", "Si", "Si", "Si", "Ge", "Ge", "Ge", "Si", "Si", "Si", "Si", "Si", "Si", "Si", "Ge", "Si", "Si", "Si", "Si", "Si", "Ge", "Si", "Si", "Si", "Ge", "Ge", "Ge", "Ge", "Ge", "Ge", "Ge", "Ge", "Ge", "Ge", "Ge", "Ge", "Ge", "Ge", "Ge", "Ge", "Ge", "Ge", "Ge", "Ge", "Ge", "Ge", "Ge", "Ge", "Ge", "Ge", "Ge", "Ge", "Ge", "Ge", "Ge", "Ge", "Ge", "Ge", "Ge", "Ge", "Ge", "Ge", "Ge", "Ge", "Ge", "Ge", "Ge", "Ge", "Ge", "Ge", "Ge", "Ge"], "positions_A": [[0.001, 0.009, 0.693], [1.932, 0.023, 2.035], [1.933, 1.929, 3.409], [0.003, 1.932, 4.771], [7.756, 0.007, 6.137], [1.932, 0.02, 7.483], [1.907, 1.932, 8.857], [7.758, 1.931, 10.25], [7.755, 3.869, 0.689], [1.913, 3.855, 2.059], [1.93, 5.829, 3.416], [7.739, 5.827, 4.801], [0.021, 3.874, 6.118], [1.912, 3.859, 7.508], [1.932, 5.826, 8.881], [0.004, 5.826, 10.297], [3.878, 7.745, 0.712], [5.826, 7.758, 2.055], [5.826, 1.932, 3.415], [3.877, 1.913, 4.746], [3.882, 0.012, 6.141], [5.827, 0.025, 7.489], [5.85, 1.909, 8.879], [3.878, 1.909, 10.222], [3.883, 3.892, 0.709], [5.846, 3.878, 2.08], [5.83, 5.825, 3.422], [3.9, 5.846, 4.777], [3.858, 3.87, 6.122], [5.848, 3.856, 7.516], [5.825, 5.854, 8.905], [3.874, 5.845, 10.273], [0.001, 0.009, 11.623], [1.932, 0.023, 12.964], [1.933, 1.929, 14.339], [0.003, 1.932, 15.7], [7.755, 3.869, 11.619], [1.913, 3.855, 12.989], [1.93, 5.829, 14.345], [7.739, 5.827, 15.731], [3.878, 7.745, 11.642], [5.826, 7.758, 12.984], [5.826, 1.932, 14.344], [3.877, 1.913, 15.675], [3.883, 3.892, 11.638], [5.846, 3.878, 13.009], [5.83, 5.825, 14.351], [3.9, 5.846, 15.706], [0.0, 0.0, 17.115], [1.94, 0.0, 18.558], [1.94, 1.94, 20.001], [0.0, 1.94, 21.444], [0.0, 0.0, 22.887], [1.94, 0.0, 24.33], [1.94, 1.94, 25.772], [0.0, 1.94, 27.215], [0.0, 0.0, 28.658], [1.94, 0.0, 30.101], [1.94, 1.94, 31.544], [0.0, 1.94, 32.987], [0.0, 3.879, 17.115], [1.94, 3.879, 18.558], [1.94, 5.819, 20.001], [0.0, 5.819, 21.444], [0.0, 3.879, 22.887], [1.94, 3.879, 24.33], [1.94, 5.819, 25.772], [0.0, 5.819, 27.215], [0.0, 3.879, 28.658], [1.94, 3.879, 30.101], [1.94, 5.819, 31.544], [0.0, 5.819, 32.987], [3.879, 0.0, 17.115], [5.819, 0.0, 18.558], [5.819, 1.94, 20.001], [3.879, 1.94, 21.444], [3.879, 0.0, 22.887], [5.819, 0.0, 24.33], [5.819, 1.94, 25.772], [3.879, 1.94, 27.215], [3.879, 0.0, 28.658], [5.819, 0.0, 30.101], [5.819, 1.94, 31.544], [3.879, 1.94, 32.987], [3.879, 3.879, 17.115], [5.819, 3.879, 18.558], [5.819, 5.819, 20.001], [3.879, 5.819, 21.444], [3.879, 3.879, 22.887], [5.819, 3.879, 24.33], [5.819, 5.819, 25.772], [3.879, 5.819, 27.215], [3.879, 3.879, 28.658], [5.819, 3.879, 30.101], [5.819, 5.819, 31.544], [3.879, 5.819, 32.987]]}, "superlattice_after_relaxing": {"cell_A": [[7.758, 0.0, 0.0], [0.0, 7.758, 0.0], [0.0, 0.0, 33.708]], "symbols": ["Si", "Si", "Si", "Si", "Si", "Si", "Si", "Si", "Si", "Si", "Ge", "Si", "Si", "Si", "Ge", "Si", "Si", "Si", "Si", "Si", "Si", "Si", "Si", "Ge", "Ge", "Si", "Si", "Si", "Ge", "Ge", "Ge", "Si", "Si", "Si", "Si", "Si", "Si", "Si", "Ge", "Si", "Si", "Si", "Si", "Si", "Ge", "Si", "Si", "Si", "Ge", "Ge", "Ge", "Ge", "Ge", "Ge", "Ge", "Ge", "Ge", "Ge", "Ge", "Ge", "Ge", "Ge", "Ge", "Ge", "Ge", "Ge", "Ge", "Ge", "Ge", "Ge", "Ge", "Ge", "Ge", "Ge", "Ge", "Ge", "Ge", "Ge", "Ge", "Ge", "Ge", "Ge", "Ge", "Ge", "Ge", "Ge", "Ge", "Ge", "Ge", "Ge", "Ge", "Ge", "Ge", "Ge", "Ge", "Ge"], "positions_A": [[-0.006, 0.004, 0.694], [1.934, 0.023, 2.02], [1.933, 1.925, 3.404], [0.004, 1.932, 4.769], [7.756, 0.007, 6.136], [1.932, 0.021, 7.483], [1.906, 1.931, 8.858], [7.759, 1.929, 10.253], [7.754, 3.876, 0.708], [1.914, 3.857, 2.062], [1.933, 5.833, 3.414], [7.74, 5.827, 4.8], [0.022, 3.874, 6.116], [1.911, 3.859, 7.509], [1.931, 5.826, 8.882], [0.005, 5.827, 10.302], [3.886, 7.762, 0.704], [5.825, 7.757, 2.053], [5.827, 1.931, 3.414], [3.876, 1.911, 4.743], [3.882, 0.013, 6.142], [5.828, 0.026, 7.489], [5.851, 1.907, 8.881], [3.878, 1.907, 10.223], [3.885, 3.877, 0.714], [5.846, 3.88, 2.086], [5.828, 5.828, 3.425], [3.9, 5.849, 4.779], [3.857, 3.869, 6.121], [5.849, 3.855, 7.516], [5.826, 5.855, 8.907], [3.873, 5.846, 10.276], [0.002, 0.01, 11.631], [1.934, 0.024, 12.978], [1.935, 1.936, 14.351], [-0.002, 1.934, 15.696], [7.755, 3.867, 11.618], [1.911, 3.852, 12.988], [1.93, 5.819, 14.351], [7.733, 5.823, 15.722], [3.876, 7.745, 11.647], [5.824, 7.759, 12.988], [5.823, 1.935, 14.348], [3.88, 1.939, 15.686], [3.882, 3.891, 11.639], [5.848, 3.876, 13.008], [5.828, 5.821, 14.348], [3.904, 5.818, 15.704], [-0.005, 0.005, 17.099], [1.942, 0.0, 18.539], [1.941, 1.941, 19.985], [0.002, 1.939, 21.434], [0.001, -0.0, 22.881], [1.94, -0.0, 24.328], [1.94, 1.94, 25.773], [0.0, 1.941, 27.219], [0.001, -0.001, 28.661], [1.936, 0.001, 30.112], [1.936, 1.937, 31.562], [-0.006, 1.942, 33.013], [-0.005, 3.873, 17.092], [1.942, 3.878, 18.535], [1.941, 5.817, 19.984], [0.0, 5.819, 21.432], [0.001, 3.88, 22.88], [1.939, 3.88, 24.327], [1.94, 5.819, 25.773], [0.0, 5.818, 27.218], [0.001, 3.88, 28.667], [1.939, 3.879, 30.117], [1.935, 5.822, 31.562], [-0.001, 5.817, 33.021], [3.883, 0.003, 17.086], [5.816, 0.006, 18.548], [5.817, 1.941, 19.994], [3.877, 1.94, 21.436], [3.878, -0.0, 22.881], [5.819, 0.0, 24.327], [5.818, 1.94, 25.773], [3.879, 1.94, 27.221], [3.879, -0.0, 28.667], [5.823, -0.001, 30.108], [5.822, 1.937, 31.552], [3.886, 1.916, 32.995], [3.884, 3.875, 17.086], [5.816, 3.873, 18.543], [5.818, 5.817, 19.985], [3.879, 5.818, 21.433], [3.878, 3.88, 22.881], [5.819, 3.879, 24.326], [5.818, 5.819, 25.773], [3.879, 5.819, 27.22], [3.878, 3.88, 28.668], [5.819, 3.881, 30.113], [5.824, 5.822, 31.559], [3.88, 5.844, 33.0]]}, "run_times": ["r²SCAN+rVV10 relaxation of a strained layer in VASP, 2 runs (4 to 32 atoms): 169 to 871 s each on 16 vCPUs (Intel Xeon).", "r²SCAN and HSE06 levels of a strained layer in VASP, 2 runs (4 to 32 atoms): 178 to 1,171 s each on 16 vCPUs (AMD EPYC).", "r²SCAN levels of a strained layer, without and with spin–orbit coupling, in VASP, 2 runs (4 to 32 atoms): 91 to 585 s each on 16 vCPUs (AMD EPYC, Intel Xeon).", "r²SCAN relaxation of the superlattice in VASP (96 atoms): 1,071 s on 60 vCPUs (Intel Xeon)."]}